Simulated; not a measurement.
{"formula": "Cs2MgH4", "space_group": "Pnma", "property": "relaxed structure and formation energy", "method": {"name": "r²SCAN", "program": "dft", "known_error": "On compounds other than oxides and halides in our tests, it missed measured formation enthalpies by 0.06 eV per atom and volumes by 1.6% on average. Its competing phases and elements may have used one too. Put on one zero, their energies agreed within 0.13 meV per atom in nine of ten, but about one magnetic run in fifty ended in another state."}, "notes": ["A learned potential took the relaxation's first steps, and DFT finished it. No distortion of lower symmetry was looked for, except any that an order of spins or orbitals brings, so the crystal may be unstable against one.", "The hull is built from a list of measured and predicted phases of these elements, in the same method. Most of those were relaxed by a learned potential and then loosely by DFT, which in a few left the potential's cell as it was.", "The formation energy leaves out zero-point energy, which matters with so much hydrogen.", "A label such as Cs1 counts that element's sites, in the structure's order.", "The formation energy is relative to bcc Cs, hcp Mg and H₂ molecules.", "The gap in r²SCAN is typically 20 to 30% too narrow, by our tests."], "values": {"formation_energy_eV_per_atom": -0.326, "energy_above_hull_meV_per_atom": 6, "cohesive_energy_eV_per_atom": 2.1, "band_gap_eV": 4.3, "gap_is_direct": false, "least_direct_gap_eV": 4.33, "density_g_per_cm3": 2.99, "volume_Å3_per_atom": 23.33, "magnetic_order": "none", "dimensions_of_bonding": 3, "is_polar": false, "nearest_neighbours_Å": {"Mg–H": 1.84, "Cs–H": 3.06}, "neighbours": {"Cs1": "9 H at 3.06 to 3.50 Å", "Cs2": "10 H at 3.11 to 3.58 Å", "Mg": "4 H (2 at 1.84 and 2 at 1.85 Å) [MgH₄ tetrahedron, angles 107 to 113°]", "H1": "1 Mg at 1.85 Å and 5 Cs at 3.12 to 3.56 Å", "H2": "1 Mg at 1.85 Å and 4 Cs (1 at 3.11, 1 at 3.30 and 2 at 3.50 Å)", "H3": "1 Mg at 1.84 Å and 5 Cs at 3.06 to 3.58 Å"}, "shortest_distances_of_other_pairs_Å": {"Cs–Mg": 3.67}, "lowest_mixture_of_other_formulas": [{"formula": "Cs3MgH5", "space_group": "I4/mcm", "share_of_atoms": 0.514, "formation_energy_eV_per_atom": -0.318, "structure_is_from": "the Materials Project"}, {"formula": "Cs4Mg3H10", "space_group": "Cmce", "share_of_atoms": 0.486, "formation_energy_eV_per_atom": -0.346, "structure_is_from": "the Materials Project"}], "energy_above_that_mixture_meV_per_atom": 6}, "measured": ["Measured at an unlisted temperature: a = 8.599 Å, b = 6.623 Å and c = 11.599 Å (Journal of Alloys and Compounds 302, 12, 2000; COD 1520850). That crystal had deuterium in place of hydrogen. The relaxed volume is 1.1% smaller. In the measured cell, the relaxed fractional coordinates put every atom within 0.05 Å of its measured place.", "Measured: volume 23.59 Å³/atom (diffraction)."], "structure": {"cell": {"a": 8.62, "b": 6.563, "c": 11.546}, "sites": [["Cs", "4c", 0.0139, 0.25, 0.1944], ["Cs", "4c", 0.3417, 0.25, 0.9078], ["Mg", "4c", 0.2666, 0.25, 0.5808], ["H", "4c", 0.1929, 0.25, 0.43], ["H", "4c", 0.4804, 0.25, 0.5902], ["H", "8d", 0.1873, 0.02, 0.6509]], "relaxed_in": "r²SCAN", "before_relaxation": {"source": "a measured one, of the deuterated compound, from the Crystallography Open Database", "space_group": "Pnma", "cell": {"a": 8.599, "b": 6.623, "c": 11.599}, "sites": [["Cs", "4c", 0.0144, 0.25, 0.1973], ["Cs", "4c", 0.3406, 0.25, 0.9109], ["Mg", "4c", 0.2686, 0.25, 0.5781], ["H", "4c", 0.193, 0.25, 0.4314], ["H", "4c", 0.4794, 0.25, 0.5944], ["H", "8d", 0.1867, 0.0209, 0.6516]]}}, "notes_on_the_results": {"notes": ["Another structure of this formula, a measured one (COD 1531180) in space group I4/mmm, is level with the crystal, and its volume is about 16% smaller.", "The relaxed crystal is itself among the listed phases, one from the Materials Project, and the Materials Project or the COD lists a sample in its space group.", "No moments survive from a start with parallel spins.", "The band gap is indirect, from a point near k = (0, 0.19, 0.28) to a point near k = (0, 0.33, 0). At their nearest, the two edges' k-points lie 0.21 Å⁻¹ apart. The least direct gap lies at the zone-boundary point k = (0, 0.5, 0.5). Here k is in the reciprocal axes of the conventional cell."]}, "run_times": {"relaxation_and_ground_state": ["r²SCAN single point (28 atoms, 18 k-points, spin-polarised): 23 s on 4 vCPUs (AMD EPYC).", "r²SCAN single point (28 atoms, 72 k-points): 10 s on 16 vCPUs (AMD EPYC).", "r²SCAN relaxation (28 atoms, 18 k-points, 4 steps): 9 s on 16 vCPUs (AMD EPYC).", "r²SCAN single point with band energies, 4 runs (28 atoms, 18 k-points): from 6 s (bands at 10 k-points) to 12 s (bands at 40 k-points) on 16 vCPUs (AMD EPYC), summing to 37 s.", "Together these used 16 vCPU-minutes."]}}